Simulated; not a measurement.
{"formula": "Rb2Ce2MgS6", "space_group": "C2/m", "property": "orbital make-up of the electronic states", "method": {"name": "r²SCAN+rVV10, with Löwdin's projections of the states", "program": "our DFT code", "known_error": "In our tests on 61 crystals, our DFT code and VASP agreed within 0.05 eV on a centre and 1 point on a share nine times in ten, but another choice of orbitals often changes a share by 10 to 60% of itself, and typically moves a centre by 0.1 eV, or by 0.3 for an early metal's d and 0.7 for a metal's p."}, "notes": ["Our DFT code projects the states on free atoms' orbitals, made orthogonal by Löwdin's method, and our own script averages over energy, so counts and shares are approximate.", "A shell's centre is the mean energy of the middle 80% of its filled states, over all its element's atoms, and its marks are the means around their 10% and 90% points. Its count includes its share of the bonds, so a formally empty shell has one too.", "Energies are from the valence-band top, and states are counted down to −12 eV, or −17 for Rb 4p, Ce 5d and S 3p. A shell may have gaps between its marks, so its centre is a mean and needn't be a level. Weight in a distant band can pull a mark far out, and the centre too.", "The shares of the highest filled and the lowest empty state are means over any states that are degenerate with them. Those within 0.3 eV can differ, since a flatter band nearby can outweigh that state.", "The rest of the states lies in shells that aren't named, such as most elements' outer s, or in no orbital, as between the atoms. Most metals' empty p shells aren't projected on, so their neighbours' counts and shares take in part of that weight.", "The d shell of Ce is wide enough to take in part of the neighbours' states, so its weight in the filled states can be too high.", "These states are calculated without spin–orbit coupling, which would split Ce 4f and Rb 4p.", "The remaining notes are on the crystal's structure and ground state.", "r²SCAN leaves the 4f electron of trivalent Ce at the Fermi level, which can make an insulator a metal. A partly filled 4f shell has several states in r²SCAN, and a calculation can end in one that is up to 0.1 eV per atom above the lowest.", "The gap in r²SCAN+rVV10 is typically 20 to 30% too narrow, by our tests."], "caution": "The crystal's structure or ground state is in some doubt; see the notes after the results.", "values": {"filled_shells": {"Rb 4p": {"electrons_per_atom": 6.0, "centre_eV": -9.72, "lower_mark_eV": -10.3, "upper_mark_eV": -9.5}, "Ce 5d": {"electrons_per_atom": 2.1, "centre_eV": null, "lower_mark_eV": null, "upper_mark_eV": -0.7}, "Ce 4f": {"electrons_per_atom": 1.0, "centre_eV": -0.36, "lower_mark_eV": -1.3, "upper_mark_eV": -0.1}, "S 3p": {"electrons_per_atom": 4.8, "centre_eV": -1.02, "lower_mark_eV": -2.2, "upper_mark_eV": -0.2}}, "shares_within_0.3_eV_of_the_valence_band_top_percent": {"S 3p": 82, "Ce 4f": 14, "Ce 5d": 1, "the rest": 3}, "shares_within_0.3_eV_of_the_conduction_band_bottom_percent": {"Ce 4f": 97, "S 3p": 2, "Ce 5d": 1, "the rest": 1}, "shares_of_the_highest_filled_state_percent": {"S 3p": 85, "Ce 4f": 13, "the rest": 2}, "shares_of_the_lowest_empty_state_percent": {"Ce 4f": 100}}, "structure": {"cell": {"a": 6.907, "b": 11.95, "c": 8.047, "beta": 106.32}, "sites": [["Rb", "4g", 0, 0.1646, 0], ["Ce", "4h", 0, 0.3339, 0.5], ["Mg", "2c", 0, 0, 0.5], ["S", "4i", 0.2634, 0, 0.3162], ["S", "8j", 0.226, 0.1659, 0.6867]], "relaxed_in": "r²SCAN+rVV10", "starting_structure": "a calculated one from the Alexandria database"}, "ground_state": {"method": "r²SCAN+rVV10", "program": "our DFT code", "energy_above_hull_meV_per_atom": 61, "magnetic_order": "none"}, "notes_on_the_results": {"notes": ["Part of Ce 5d lies far down, among the s bands, which pull its lower mark down to −10.9 eV, and can pull its centre too, which comes out at −2.86 eV, so neither is given as a value.", "The highest energy at which Rb 4p holds most of the states is −9.30 eV, and the next band begins 6.35 eV above that.", "The remaining notes are on the crystal's structure and ground state.", "Its Ce comes out tetravalent, with no moment, which is doubtful in a compound without N, O, F or Cl: in our tests Ce was trivalent in all 30 such compounds that had a gap and a measured structure, though most of their formulas ask for that. So the real crystal, if it exists, may have moments on Ce, and then a narrower gap or none, whatever the method's usual error."]}, "run_times": {"this_property": ["Our DFT code, r²SCAN+rVV10 single point with density of states (11 atoms, 100 k-points, 700-point k-mesh for the density of states): 65 s on 16 vCPUs (Intel Xeon)."]}}